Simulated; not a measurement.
{"material": "amorphous Sb₃₃Se₄₅Te₂₂", "family": "infrared chalcogenide glasses", "design": {"base": "Se", "second": "Sb", "second_percent": 33, "third": "Te", "third_percent": 22, "fourth": null, "fourth_percent": 0}, "nominal_atomic_percent": {"Sb": 33.0, "Se": 45.0, "Te": 22.0}, "method": "One cell of this glass. A learned potential (a NEP) made a melt of about 100 atoms at 1400 K. The DFT code then cooled it on r²SCAN+rVV10's own forces, from 1200 to 300 K at 14 K/ps under 0.3 GPa, at Γ, with large-core PAW datasets, a cutoff of 300 eV, a smearing of 0.15 eV, steps of 10 fs and a loose convergence of the electrons. It then relaxed the atoms and the volume at 0 K, with its usual datasets. One cell's values scatter about the glass's. The load was chosen to bring six trial glasses near their measured densities when a learned potential cooled them. So fast a quench leaves more disorder than a real glass has, and the composition may really crystallise or unmix. The DFT code calculated the cells in r²SCAN+rVV10 at Γ, without spin. A cell counts as relaxed if no force is over 0.15 eV/Å. A learned potential proposes how the ions follow a strain or a field, and directions in which it slides are pinned. That can leave one cell's modulus a fifth too high. The moduli are Voigt's averages, an upper bound. Neighbours are counted within 0.4 Å of the sum of their covalent radii but not across four-membered rings, and their means are over the atoms. The mean bond length averages each kind of bond's median. The formation energy is from the elements' crystals, in the same build and at the same cutoff but on their own k-meshes, with no correction. The electrons' responses are plain r²SCAN's. ε∞ and the Born charges are by perturbation theory, on a shifted 2×2×2 mesh. The spectrum is the DFT code's, of independent electrons on a 2×2×2 mesh, with the empty bands raised by HSE06's shift. Tauc's line is fitted where α is 100,000 to 400,000 per cm. The index is at 1550 nm, from that spectrum alone. The index leaves out the defects' absorption, below the Tauc gap or under 0.25 eV in r²SCAN. From that cut up to the foot of the range of Tauc's fit, or to 0.2 eV above the cut if that is higher, ε₂ is capped by a curve of Tauc's form, (1 − cut/E)², which is scaled to meet the spectrum there, so that ε₂ falls to zero with no step. That shape is a choice. The cut, and the share of ε₂ that the cap keeps, are the whole glass's. A nearly gapless cell's index can be a fifth from the others'. In plain r²SCAN this cell's gap is 0.92 eV at Γ, but 0.81 eV on the spectrum's mesh, so a gap at Γ overstates its band gap.", "check_against_measurements": "None of these values has been checked against measurements.", "atoms_in_the_cell": {"Sb": 32, "Se": 44, "Te": 22}, "density_g_per_cm3": 5.31, "youngs_modulus_gpa": null, "mean_coordination": 2.449, "mean_bond_length_angstrom": 2.68, "formation_energy_ev_per_atom": -0.103, "static_dielectric_constant": 29.348, "refractive_index": 3.495, "tauc_gap_ev": 1.126, "bulk_modulus_gpa": null, "shear_modulus_gpa": null, "electronic_dielectric_constant": 11.998, "hse06_gap_between_levels_at_gamma_ev": 1.287, "failures": [], "structure_relaxed_by_dft": {"cubic_cell_side_angstrom": 14.71, "positions_angstrom": {"Sb": [[2.312, 5.009, 0.864], [14.334, 2.265, 4.065], [4.267, 0.676, 12.844], [12.566, 13.122, 8.324], [4.667, 7.038, 3.995], [13.556, 13.503, 12.478], [0.833, 2.284, 12.872], [9.769, 11.523, 10.562], [1.485, 14.43, 7.053], [13.429, 5.072, 0.55], [5.459, 6.344, 14.092], [1.487, 10.876, 10.49], [2.837, 6.035, 8.822], [4.123, 10.401, 6.497], [11.614, 5.482, 6.717], [11.783, 14.287, 4.643], [9.926, 1.531, 9.519], [9.454, 0.872, 13.763], [5.151, 2.563, 8.048], [9.076, 5.88, 3.572], [10.429, 2.438, 2.636], [0.104, 8.605, 7.367], [8.748, 10.983, 4.295], [8.122, 5.084, 10.001], [6.12, 13.866, 6.655], [10.706, 11.401, 0.925], [2.833, 13.192, 1.528], [4.968, 10.546, 14.193], [6.984, 13.011, 1.371], [12.002, 8.331, 12.51], [9.736, 8.889, 7.723], [1.713, 7.79, 12.929]], "Se": [[3.293, 3.089, 12.697], [1.851, 1.438, 5.218], [9.69, 3.105, 11.866], [6.69, 6.343, 2.495], [13.295, 12.188, 0.537], [0.119, 5.804, 12.801], [7.146, 8.12, 13.207], [13.823, 11.092, 11.554], [11.592, 8.06, 6.068], [10.005, 10.044, 12.676], [2.6, 11.675, 14.072], [8.709, 3.454, 4.321], [12.461, 1.859, 5.845], [11.219, 11.246, 3.512], [4.782, 11.651, 2.261], [11.053, 13.675, 11.328], [9.88, 7.125, 9.716], [13.614, 0.115, 2.774], [8.873, 3.584, 8.079], [8.794, 2.884, 0.622], [0.4, 2.983, 0.76], [5.168, 0.839, 0.655], [3.441, 4.269, 6.956], [9.925, 13.897, 1.231], [7.948, 10.55, 1.834], [1.152, 12.245, 3.293], [8.392, 6.804, 5.883], [10.564, 6.202, 13.146], [0.417, 6.327, 2.087], [13.454, 12.752, 5.919], [2.452, 7.54, 6.776], [7.612, 0.4, 10.01], [3.502, 3.862, 2.889], [3.884, 6.607, 12.032], [5.756, 9.281, 4.74], [0.916, 11.03, 7.916], [11.533, 10.244, 9.066], [3.979, 12.887, 5.579], [12.006, 4.478, 2.908], [12.37, 8.405, 0.406], [6.598, 12.503, 13.512], [0.913, 8.332, 10.482], [0.389, 0.096, 10.605], [1.519, 14.666, 13.641]], "Te": [[0.253, 4.478, 8.617], [10.02, 13.941, 7.459], [4.723, 9.662, 11.28], [6.055, 6.779, 8.686], [14.403, 9.882, 0.717], [14.343, 9.063, 4.648], [5.638, 3.185, 1.583], [6.58, 2.184, 11.54], [6.14, 5.483, 6.258], [12.279, 3.135, 11.989], [8.958, 7.217, 0.101], [13.85, 1.002, 8.497], [12.199, 1.484, 14.289], [5.559, 1.644, 5.424], [12.452, 5.835, 9.416], [14.381, 5.184, 6.014], [7.922, 13.706, 4.45], [3.335, 0.72, 9.069], [5.28, 12.08, 9.998], [6.651, 10.839, 7.959], [2.138, 9.962, 3.907], [3.744, 7.851, 1.11]]}}, "notes_on_the_results": {"why_null": "Values of youngs_modulus_gpa, bulk_modulus_gpa and shear_modulus_gpa that aren't known to be sound are left out."}, "run_times": ["melt and quench on a learned NEP in LAMMPS, and an anneal on PET-MAD-S 1.6, of which only 4 hot melts are used here, 6 runs (98 to 102 atoms): 1,035 to 1,660 s each on 4 vCPUs (AMD EPYC).", "r²SCAN+rVV10 dynamics in the DFT code, for one of a quench's four stages, 16 runs (98 to 102 atoms): 164 to 405 s each on one H100.", "r²SCAN+rVV10 relaxation, 4 runs (98 to 102 atoms): 329 to 728 s each on 8 vCPUs (Intel Xeon).", "r²SCAN optical spectrum and HSE06 levels in the DFT code, 4 runs (98 to 102 atoms): 134 to 274 s each on 16 vCPUs (AMD EPYC, Intel Xeon).", "r²SCAN+rVV10 elastic constants in the DFT code, with the ions' moves proposed by the learned potential PET-MAD-S 1.6, 4 runs (98 to 102 atoms): 158 to 251 s each on 16 vCPUs (AMD EPYC).", "r²SCAN response to a field in the DFT code, 4 runs (98 to 102 atoms): 23 to 25 s each on one H100.", "r²SCAN+rVV10 force constants in the DFT code, along moves proposed by the learned potential PET-MAD-S 1.6, 4 runs (98 to 102 atoms): 136 to 289 s each on 16 vCPUs (AMD EPYC, Intel Xeon)."]}